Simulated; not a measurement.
{"formula": "Ag3TaSe4", "space_group": "P-43m", "property": "large polarons", "method": {"name": "r²SCAN+rVV10, by Fröhlich's model and Feynman's solution of it, from the band masses, the Born charges and the vibrations at Γ, with the response to a field in r²SCAN", "program": "dft", "known_error": "In our tests on six simple semiconductors and halides, the electrons' coupling lay within 20% of the value that follows from measurements in five (listed by Devreese, arXiv:cond-mat/0004497) and was half of it in CuCl (whose measured phonon we took from memory), and holes, edges of d or f bands and compounds of Pb, Bi or Po weren't tested."}, "notes": ["Spin–orbit coupling is left out. Where an edge is made of the levels of Ta or Se, other than s levels, it can change that carrier's mass severalfold, and the other values change with the mass.", "Masses are in electron masses, at the polar phonons' energy from each band edge, and α is the Fröhlich coupling. The model leaves out short-range forces, which can trap a carrier whatever its α.", "The remaining notes are on the crystal's structure and ground state.", "r²SCAN+rVV10 puts Cu's and Ag's filled d levels too high, so such a compound's gap is typically 0.6 to 1.1 eV too narrow, and can close."], "structure": {"cell": {"a": 6.152}, "sites": [["Ag", "3c", 0, 0.5, 0.5], ["Ta", "1b", 0.5, 0.5, 0.5], ["Se", "4e", 0.2679, 0.2679, 0.2679]], "relaxed_in": "r²SCAN+rVV10", "starting_structure": "a calculated one, made by putting other elements into a structure from the Materials Project or the Crystallography Open Database and relaxing it with the learned potential PET-OMat"}, "values": {"electron_frohlich_coupling": null, "electron_polaron_binding_meV": null, "electron_polaron_mass_m_e": null, "hole_frohlich_coupling": 0.263, "hole_polaron_binding_meV": 6.2, "hole_polaron_mass_m_e": 0.74, "mean_longitudinal_polar_phonon_meV": 23}, "ground_state": {"method": "r²SCAN+rVV10", "program": "dft", "energy_above_hull_meV_per_atom": 11, "magnetic_order": "none"}, "notes_on_the_results": {"notes": ["ε∞ is 5.17 and ε₀ is 5.53, and 1/ε∞ − 1/ε₀, as a mean over directions, is 0.0124. The longitudinal polar modes that screen most lie between 12 and 32 meV.", "Electrons, at Γ: the conductivity mass is 0.63, and α uses ⟨√m⟩² = 0.63. Summed over the polar modes, α is 0.24, and with a mean phonon of 23 meV the length √(ħ/2mω) is 16.0 Å. The polaron is bound by 5.7 meV, and its mass is 0.66. None of these numbers for the electrons counts as a value, since in r²SCAN+rVV10 another valley at X, or a flat stretch of the band, lies within 0.05 eV of their edge, and the model leaves that out.", "Holes, at R: the conductivity mass is 0.71, and α uses ⟨√m⟩² = 0.74, over 3 bands. Summed over the polar modes, α is 0.26, and with a mean phonon of 23 meV the length √(ħ/2mω) is 14.8 Å. The polaron is bound by 6.2 meV, and its mass is 0.74. By direction and band, the masses run from about 0.45 to 2.7 or more, so one mass stands for them only roughly."]}, "run_times": {"this_property": ["r²SCAN+rVV10 finite-difference Γ-point phonons with their ground state (8 atoms, 54 k-points): 17 s on 16 vCPUs (AMD EPYC).", "r²SCAN DFPT permittivity and Born charges with their ground state (8 atoms, 54 k-points, further k-points of its own for the field's response): 26 s on 4 vCPUs (AMD EPYC).", "r²SCAN+rVV10 single point with band energies, 4 runs (8 atoms, 54 k-points): from 5 s (bands at 4 k-points) to 13 s (bands at 49 k-points) on 4 vCPUs (AMD EPYC), summing to 35 s.", "Together these used 8.6 vCPU-minutes."]}}